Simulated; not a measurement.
{"formula": "Ni2Pd2Pt5", "space_group": "C2/m", "property": "relaxed structure and formation energy", "method": {"name": "r²SCAN", "program": "dft", "known_error": "On magnetic metals in our tests, it missed measured formation enthalpies by 0.08 eV per atom and volumes by 2% on average. Its competing phases and elements may have used any of our builds. Put on one zero, their energies agreed within 0.13 meV per atom in nine of ten, but about one magnetic run in fifty ended in another state."}, "notes": ["A learned potential took the relaxation's first steps, and DFT finished it. No distortion of lower symmetry was looked for, except any that an order of spins or orbitals brings, so the crystal may be unstable against one.", "The values with spin–orbit coupling rest on a further run, with no atom moved and the spins started along c. All the others leave it out.", "The hull is built from a list of measured and predicted phases of these elements, in the same method. Most of those were relaxed by a learned potential and then loosely by DFT, which in a few left the potential's cell as it was.", "In our tests the cohesive energies of 22 transition metals missed by 0.4 eV per atom on average, and a compound carries its elements' errors in proportion.", "The states at the Fermi level are averaged over about 0.1 eV.", "A label such as Pt1 counts that element's sites, in the structure's order.", "The formation energy is relative to ferromagnetic fcc Ni, fcc Pd (ferromagnetic in r²SCAN, unlike the real metal; the moments lower that metal by about 10 meV per Pd atom) and fcc Pt.", "Our list of phases has no other structure of this formula, so none was compared.", "r²SCAN can give a metal moments that are too large, or that the real one lacks, and can choose the wrong order."], "values": {"formation_energy_eV_per_atom": -0.068, "energy_above_hull_meV_per_atom": 40, "cohesive_energy_eV_per_atom": 5.17, "band_gap_eV": 0.0, "states_at_fermi_level_per_eV_per_atom": 0.89, "unenhanced_sommerfeld_coefficient_mJ_per_K2_per_mol_of_atoms": 2.09, "density_g_per_cm3": 16.75, "volume_Å3_per_atom": 14.38, "magnetic_order": "ferromagnetic", "kind_of_order_is_decided_in_this_method": true, "net_moment_μB_per_formula_unit": 3.92, "formation_energy_with_spin_orbit_eV_per_atom": -0.061, "band_gap_with_spin_orbit_eV": 0.0, "states_at_fermi_level_with_spin_orbit_per_eV_per_atom": 0.94, "dimensions_of_bonding": 3, "is_polar": false, "nearest_neighbours_Å": {"Ni–Pt": 2.63, "Ni–Pd": 2.68, "Pt–Pt": 2.69}, "neighbours": {"Ni": "7 Pt at 2.63 to 2.75 Å, 3 Pd at 2.68 Å and 2 Ni at 2.74 Å [cuboctahedron]", "Pd": "3 Ni at 2.68 Å, 7 Pt at 2.69 to 2.84 Å and 2 Pd at 2.80 Å [cuboctahedron]", "Pt1": "6 Pt at 2.69 Å, 2 Pd at 2.69 Å and 4 Ni at 2.75 Å [cuboctahedron]", "Pt2": "3 Ni (1 at 2.63 and 2 at 2.64 Å), 6 Pt at 2.69 to 2.92 Å and 3 Pd (2 at 2.71 and 1 at 2.84 Å) [cuboctahedron]", "Pt3": "2 Ni at 2.68 and 2.73 Å, 7 Pt at 2.69 to 2.82 Å and 3 Pd (2 at 2.76 and 1 at 2.79 Å) [cuboctahedron]"}, "lowest_mixture_of_other_formulas": [{"formula": "NiPdPt2", "space_group": "P4/mmm", "share_of_atoms": 0.79, "formation_energy_eV_per_atom": -0.12, "structure_is_from": "Alexandria"}, {"formula": "Ni2Pt7", "space_group": "P-31m", "share_of_atoms": 0.111, "formation_energy_eV_per_atom": -0.093, "structure_is_from": "Alexandria"}, {"formula": "PdPt3", "space_group": "Cmmm", "share_of_atoms": 0.099, "formation_energy_eV_per_atom": -0.03, "structure_is_from": "Alexandria"}], "energy_above_that_mixture_meV_per_atom": 40}, "structure": {"cell": {"a": 11.694, "b": 3.863, "c": 6.065, "beta": 109.13}, "sites": [["Ni", "4i", 0.3334, 0, 1.0017], ["Pd", "4i", 0.2218, 0, 0.3231], ["Pt", "2a", 0, 0, 0], ["Pt", "4i", 0.1172, 0, 0.6846], ["Pt", "4i", 0.4467, 0, 0.6733]], "relaxed_in": "r²SCAN", "before_relaxation": {"source": "a calculated one from the Alexandria database", "space_group": "C2/m", "cell": {"a": 11.774, "b": 3.895, "c": 6.102, "beta": 108.84}, "sites": [["Ni", "4i", 0.3326, 0, 0.9999], ["Pd", "4i", 0.2223, 0, 0.3221], ["Pt", "2a", 0, 0, 0], ["Pt", "4i", 0.116, 0, 0.6815], ["Pt", "4i", 0.4456, 0, 0.672]]}}, "run_times": {"relaxation_and_ground_state": ["The learned potential PET-OMat, first guess at the structure, which DFT may not use (9 atoms): 6 s on 4 vCPUs (AMD EPYC).", "r²SCAN single point, 2 runs (9 atoms): 19 s (360 k-points, light settings) and 22 s (72 k-points, spin-polarised) on 4 vCPUs (AMD EPYC).", "r²SCAN single point, 21 runs (spin-polarised): from 9 s (9 atoms, 360 k-points, light settings) to 2.9 min (36 atoms, 120 k-points, light settings) on 16 vCPUs, summing to 13 min.", "r²SCAN relaxation, 3 runs (spin-polarised): from 23 s (9 atoms, 288 k-points, 5 steps) to 59 s (18 atoms, 432 k-points, 4 steps) on 16 vCPUs (AMD EPYC), summing to 1.8 min.", "r²SCAN single point with band energies (9 atoms, 864 k-points, bands at 465 k-points, spin-polarised): 48 s on 16 vCPUs (AMD EPYC).", "r²SCAN single point with density of states (9 atoms, 240 k-points, 1,920-point k-mesh for the density of states, spin-polarised): 23 s on 16 vCPUs (AMD EPYC).", "r²SCAN+SOC single point with density of states (9 atoms, 240 k-points, 1,920-point k-mesh for the density of states): 1.7 min on 16 vCPUs (AMD EPYC).", "Together these used 4.7 vCPU-hours."]}}